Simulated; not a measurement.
{"formula": "Sr2V2O7", "space_group": "P-1", "property": "surface energy and band edges", "of": {"face": "(0 0 1)", "terminations": ["O, with SrO3 at 0.66 Å beneath it as cut", "O, with O at 0.50 Å and SrO2 at 0.71 Å beneath it as cut"]}, "method": {"name": "r²SCAN on a slab, with HSE06 for the band edges that are marked so", "program": "dft", "known_error": "In our tests on ten faces, ionisation energies were on average 0.4 eV off in HSE06 and 0.8 in r²SCAN, and up to 1.1 and 1.7 too low (MgO), and seven faces' affinities 0.3 and 0.4 eV off on average, and up to 0.9 and 1.2; the surface energy is untested."}, "notes": ["The band edges are the crystal's own, and leave out the face's states in the gap, which either side may hold.", "The slab's two sides differ, so its energy and stress are their means, and any pair of numbers is in the order of the terminations.", "The slab is bare and stoichiometric. A learned potential (PET-OMat) chose its cut and starting positions, from which r²SCAN relaxed it, with its middle held. A reconstruction may have been missed.", "The remaining notes are on the crystal's structure and ground state.", "In our tests on thirteen oxides of pentavalent V, the gap in r²SCAN was from 13% narrower than the measured one to 30% wider, and more often wider."], "structure": {"cell": {"a": 7.052, "b": 7.1, "c": 12.979, "alpha": 99.2, "beta": 93.59, "gamma": 90.88}, "sites": [["Sr", "2i", 0.0751, 0.3421, 0.3444], ["Sr", "2i", 0.2472, 0.7336, 0.1535], ["Sr", "2i", 0.3291, 0.2859, 0.6389], ["Sr", "2i", 0.3656, 0.8738, 0.8621], ["V", "2i", 0.158, 0.8189, 0.4173], ["V", "2i", 0.165, 0.196, 0.0891], ["V", "2i", 0.2203, 0.3987, 0.8909], ["V", "2i", 0.4453, 0.8023, 0.6133], ["O", "2i", 0.0089, 0.3266, 0.5455], ["O", "2i", 0.0074, 0.8717, 0.8406], ["O", "2i", 0.0495, 0.971, 0.3506], ["O", "2i", 0.0731, 0.2827, 0.9723], ["O", "2i", 0.0742, 0.4341, 0.7887], ["O", "2i", 0.3003, 0.6748, 0.3406], ["O", "2i", 0.3013, 0.3629, 0.1652], ["O", "2i", 0.3026, 0.6586, 0.6706], ["O", "2i", 0.3043, 0.9363, 0.5305], ["O", "2i", 0.309, 0.0093, 0.0533], ["O", "2i", 0.3133, 0.6032, 0.9576], ["O", "2i", 0.3843, 0.3182, 0.4507], ["O", "2i", 0.3912, 0.2526, 0.8405], ["O", "2i", 0.4586, 0.0338, 0.29]], "relaxed_in": "r²SCAN", "starting_structure": "a calculated one from the Materials Project", "slab": {"atoms": 88, "thickness_A": 25.6, "surface_cell": {"a": 7.05, "b": 7.1, "gamma": 90.9}}}, "values": {"mean_surface_energy_J_per_m2": 0.47, "ionisation_energy_eV": [6.69, 6.95], "electron_affinity_eV": [2.88, 3.14], "ionisation_energy_hse06_eV": [7.45, 7.71], "electron_affinity_hse06_eV": [2.4, 2.66], "filled_surface_states_above_valence_top_eV": 0.24, "empty_surface_states_below_conduction_bottom_eV": 0.17, "mean_tensile_surface_stress_averaged_over_directions_N_per_m": 0.5, "outer_atoms_move_out_from_slab_middle_A": [{"O": -0.04}, {"O": 0.01}]}, "ground_state": {"method": "r²SCAN", "program": "dft", "energy_above_hull_meV_per_atom": 0, "magnetic_order": "none"}, "notes_on_the_results": {"notes": ["The cut breaks 18.0 Sr–O (2.53 to 2.92 Å) bonds per nm², besides 2.0 Sr–O (3.23 Å) contacts, for the two new faces together."]}, "run_times": {"this_property": ["The learned potential PET-OMat, first guess at the structure, which DFT may not use (44 atoms): 15 s on 4 vCPUs (AMD EPYC).", "The learned potential PET-OMat, screening and relaxations of candidate slabs, 4 runs: from 3.5 min (at most 128 atoms, 1 face) to 15 min (at most 128 atoms, 8 faces) on 16 vCPUs, summing to 39 min.", "r²SCAN relaxation in a fixed cell, 6 runs (cell with vacuum): from 44 s (44 atoms, 9 k-points, 5 steps) to 2.1 min (132 atoms, 6 k-points, 6 steps) on 16 vCPUs (AMD EPYC), summing to 8.8 min.", "r²SCAN single point, 12 runs: from 11 s (44 atoms, 24 k-points) to 63 s (88 atoms, 9 k-points, cell with vacuum) on 16 vCPUs (AMD EPYC), summing to 6.7 min.", "r²SCAN single point (44 atoms, 4 k-points, cell with vacuum): 34 s on 4 vCPUs (AMD EPYC).", "r²SCAN single point with band energies, 5 runs: from 10 s (44 atoms, 12 k-points, bands at 1 k-point) to 2.6 min (132 atoms, 6 k-points, bands at 17 k-points, cell with vacuum) on 16 vCPUs (AMD EPYC), summing to 7.0 min.", "HSE06 single point with band energies (44 atoms, 12 k-points, bands at 4 k-points): 42 s on 32 vCPUs (AMD EPYC).", "HSE06 single point, 2 runs (88 atoms, 2 k-points, cell with vacuum): 14 min each on 32 vCPUs (AMD EPYC).", "HSE06 single point (44 atoms, 4 k-points, cell with vacuum): 11 min on 16 vCPUs (AMD EPYC).", "Together these used 35 vCPU-hours.", "These runs were for 3 cuts of its faces together."]}}